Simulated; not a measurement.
{"formula": "Sr2CoScO6", "space_group": "C2/m", "property": "relaxed structure and formation energy", "method": {"name": "r²SCAN+U (U = 2.3 eV on Co)", "program": "dft", "known_error": "On oxides and halides with a U in our tests, it missed measured formation enthalpies by 0.03 eV per atom and volumes by 1% on average. Its competing phases and elements may have used any of our builds. Put on one zero, their energies agreed within 0.13 meV per atom in nine of ten, but about one magnetic run in fifty ended in another state."}, "notes": ["A learned potential took the relaxation's first steps, and DFT finished it. No distortion of lower symmetry was looked for, except any that an order of spins or orbitals brings, so the crystal may be unstable against one.", "The hull is built from a list of measured and predicted phases of these elements, in the same method. Most of those were relaxed by a learned potential and then loosely by DFT, which in a few left the potential's cell as it was.", "The energies of the metals with a U, and of O₂, F₂ and Cl₂, each have a shift that is fitted to measured formation enthalpies.", "The states at the Fermi level are averaged over about 0.1 eV.", "A label such as Sr1 counts that element's sites, in the structure's order.", "Our list of phases has no other structure of this formula, so none was compared.", "r²SCAN+U can choose the wrong magnetic order, or give one to a crystal that really has none.", "With a U, an order of the d orbitals can distort a crystal far more than it really does."], "caution": "Some of these results are doubtful; see the notes after them.", "values": {"formation_energy_eV_per_atom": -2.564, "energy_above_hull_meV_per_atom": 46, "band_gap_eV": 0.0, "states_at_fermi_level_per_eV_per_atom": 0.28, "unenhanced_sommerfeld_coefficient_mJ_per_K2_per_mol_of_atoms": 0.67, "density_g_per_cm3": 5.23, "volume_Å3_per_atom": 11.91, "magnetic_order": "ferromagnetic", "kind_of_order_is_decided_in_this_method": false, "net_moment_μB_per_formula_unit": 2.0, "dimensions_of_bonding": 3, "is_polar": false, "nearest_neighbours_Å": {"Co–O": 1.83, "Sc–O": 2.03, "Sr–O": 2.73}, "neighbours": {"Sr1 and Sr2": "12 O at 2.73 to 2.79 Å [SrO₁₂ cuboctahedron]", "Co1 and Co2": "6 O at 1.83 to 1.86 Å [CoO₆ octahedron]", "Sc": "6 O at 2.03 to 2.09 Å [ScO₆ octahedron]", "O1, O2, O3 and O4": "1 Co at 1.83 to 1.86 Å, 1 Sc at 2.03 to 2.09 Å (Co–O–Sc 178 to 180°) and 4 Sr at 2.73 to 2.79 Å"}, "shortest_distances_of_other_pairs_Å": {"Sr–Sc": 3.34, "Sr–Co": 3.36, "Sr–Sr": 3.88, "Co–Sc": 3.89}, "lowest_mixture_of_other_formulas": [{"formula": "Sr3CoScO6", "space_group": "R-3c", "share_of_atoms": 0.324, "formation_energy_eV_per_atom": -2.94, "structure_is_by_analogy": true}, {"formula": "SrO2", "space_group": "C2/c", "share_of_atoms": 0.265, "formation_energy_eV_per_atom": -2.196, "structure_is_from": "OQMD"}, {"formula": "SrCo3O6", "space_group": "C2", "share_of_atoms": 0.235, "formation_energy_eV_per_atom": -1.619, "structure_is_by_analogy": true}, {"formula": "Sc2O3", "space_group": "Ia-3", "share_of_atoms": 0.176, "formation_energy_eV_per_atom": -3.946, "structure_is_from": "the Materials Project"}], "energy_above_that_mixture_meV_per_atom": 46}, "structure": {"cell": {"a": 9.575, "b": 5.515, "c": 9.579, "beta": 109.6}, "sites": [["Sr", "4i", 0.1255, 0, 0.3728], ["Sr", "4i", 0.3752, 0, 0.1231], ["Co", "2a", 0, 0, 0], ["Co", "2d", 0, 0.5, 0.5], ["Sc", "4i", 0.2511, 0, 0.7528], ["O", "4i", 0.1172, 0, 0.8795], ["O", "4i", 0.3792, 0, 0.6169], ["O", "8j", 0.1168, 0.2652, 0.618], ["O", "8j", 0.1197, 0.2381, 0.1192]], "relaxed_in": "r²SCAN+U (U = 2.3 eV on Co)", "before_relaxation": {"source": "a calculated one from the Alexandria database", "space_group": "Fm-3m", "cell": {"a": 7.872}, "sites": [["Sr", "8c", 0.25, 0.25, 0.25], ["Co", "4a", 0, 0, 0], ["Sc", "4b", 0.5, 0.5, 0.5], ["O", "24e", 0.2373, 0, 0]]}}, "notes_on_the_results": {"notes": ["The crystal's structure is within 0.1 Å of space group Fm-3m.", "The crystal's relaxation began in space group Fm-3m with 10 atoms in the primitive cell, and didn't keep that symmetry.", "Through its 12 O, each Sr shares faces with 6 Sr, 4 Co and 4 Sc, and corners with 12 Sr. Through its 6 O, each Co shares faces with 8 Sr, and corners with 6 Sc. Through its 6 O, Sc shares faces with 8 Sr, and corners with 6 Co.", "The formation energy is relative to fcc Sr (ferromagnetic in r²SCAN, unlike the real metal; the moments lower that metal by about 8 meV per Sr atom), Co's fitted energy, hcp Sc (ferromagnetic in r²SCAN, unlike the real metal; the moments lower that metal by about 40 meV per Sc atom) and O₂'s fitted energy.", "The SrO₂ in the mixture lies 9 meV per atom below a measured form, which is in space group I4/mmm (COD 1010114).", "The magnetic order is undecided, since an order that lay near or below parallel spins in rougher runs has no final run on this structure.", "Occupations of the d shells' natural orbitals, out of 1 for each spin, with U = 2.3 eV on Co: Co1, majority 1.00 × 3, 0.50 × 2 and minority 0.99 × 2, 0.43, 0.42, 0.22; Co2, majority 1.00 × 3, 0.63 × 2 and minority 0.99, 0.53, 0.50, 0.35, 0.32.", "The electrons with a U may settle in several states, and this is the lowest that a search found in this cell. The orbitals with a U have less symmetry than the starting structure, and the atoms were free to follow.", "It has no gap, as the valence and conduction bands overlap, by at least 0.42 eV.", "The crystal comes out as a metal with its U, which suits insulators: a U favours moments, and an order of charges or orbitals that would open a gap can be missed."]}, "run_times": {"relaxation_and_ground_state": ["The learned potential PET-OMat, first guess at the structure, which DFT may not use (10 atoms): 6 s on 4 vCPUs (AMD EPYC).", "r²SCAN+U single point, 5 runs (spin-polarised): from 13 s (10 atoms, 4×4×4 k-mesh) to 33 s (20 atoms, 24 k-points, light settings) on 4 vCPUs (AMD EPYC), summing to 99 s.", "r²SCAN+U single point (20 atoms, 108 k-points, spin-polarised, light settings): 3.4 min on 16 vCPUs (Intel Xeon).", "r²SCAN+U search for the lowest filling of the orbitals, 3 runs (spin-polarised, light settings): from 19 s (20 atoms, 15 k-points) to 2.3 min (10 atoms, 16 k-points) on 4 vCPUs (AMD EPYC), summing to 3.5 min.", "r²SCAN+U single point, 16 runs: from 7 s (10 atoms, 6×6×6 k-mesh, light settings) to 33 s (10 atoms, 6×6×6 k-mesh, spin-polarised, light settings) on 4 vCPUs (AMD EPYC), summing to 4.2 min.", "r²SCAN+U single point, 4 runs (20 atoms, 108 k-points, spin-polarised, light settings): 20 to 44 s each on 16 vCPUs (AMD EPYC), summing to 1.8 min.", "r²SCAN+U relaxation, 12 runs (spin-polarised): from 10 s (10 atoms, 7×7×7 k-mesh, 5 steps) to 3.5 min (20 atoms, 405 k-points, 7 steps) on 16 vCPUs (AMD EPYC), summing to 17 min.", "r²SCAN+U relaxation (20 atoms, 160 k-points, spin-polarised, 17 steps): 6.3 min on 16 vCPUs (AMD EPYC).", "r²SCAN+U single point with band energies, 3 runs (20 atoms, 405 k-points, spin-polarised): from 41 s (bands at 18 k-points) to 75 s (bands at 242 k-points) on 16 vCPUs (AMD EPYC), summing to 2.6 min.", "Together these used 8.9 vCPU-hours."]}}